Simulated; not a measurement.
{"molecule": "TiCl2(NMe2)", "what": "The cross section and rate for the ionisation of dichloro(dimethylamido)titanium by electrons, with its polarisability, in the gas", "formula": "C2H6Cl2NTi", "ligands": {"NMe2": "dimethylamido"}, "about": "Each species is calculated as one molecule in vacuum, in its lowest form found. Molecules are chosen to fill series, and some have never been made.", "series": ["The ions of MCl2(NMe2), in the gas", "The ions of Ti(NMe2)X2, in the gas", "The ions of TiCl2X, in the gas", "The ions of TiClₙ(NMe2), in the gas", "The ions of TiCl₃₋ₙ(NMe2)ₙ, in the gas", "The ions of TiCl2(NMe2)ₙ, in the gas"], "method": {"structure": "The lowest form found of the neutral, a doublet, from starts that the learned potential OrbMol-v2 proposed. It was relaxed in ωB97X-D3(BJ), in PySCF.", "cross_section": "The binary-encounter-Bethe (BEB) model of Kim and Rudd (Phys. Rev. A 50, 3954), a formula with no fitted constant, on the binding and kinetic energies of Hartree–Fock orbitals from PySCF 2.15.1. Those are in def2-TZVP. The level with the largest share (65%) of the orbital that ωB97X-D3(BJ)'s ion lacks is moved to ωB97M-V's vertical ionisation energy, as is any that lies above that, and the others keep Hartree–Fock's energies, which are often too deep. The rates depend strongly on those levels, so they're rougher than the peak. It's the total over all the ions that a collision gives, but leaves out excitation followed by autoionisation. Orbitals of like energies are listed together. Atoms beyond Ne have that basis uncontracted, and SBKJC core potentials, after Huo and Kim (Chem. Phys. Lett. 319, 576). Ionisation from those cores is left out.", "on_G₀W₀'s_levels": "The same sum, on ωB97X-D3(BJ)'s orbitals in that basis, with their binding energies from PySCF's G₀W₀ (density-fitted, by analytic continuation), and with no level moved. Each estimates a band of the photoelectron spectrum, without spin–orbit coupling, though beyond about 20 eV a real band often breaks up into satellites. Levels that DFT puts deeper than 40 eV only keep DFT's energies, and are marked so. A level's make-up is Löwdin's, in the free atoms' orbitals. Each spin has levels of its own, which only roughly stand for the ion's multiplets.", "dipole_and_polarisability": "ωB97M-V without its VV10 term, in PySCF, with all electrons in x2c-TZVPPall and diffuse functions. The polarisability is the electronic part alone, from the dipole in small static fields."}, "checks_against_measurements": ["On 1 measured peak cross section of a transition metal's compound, BEB on Hartree–Fock's levels is off by 0.30 Å² (2.0%), but that is too few to judge. BEB on G₀W₀'s levels is off by 9.7%.", "The rates, and the cross sections away from the peak, aren't checked.", "On 23 measured first photoelectron bands of transition metals' compounds (mostly closed shells), G₀W₀ is off by a mean of 0.25 eV (2.6%) and at most 0.7 eV, which passes the limit of 5% that was set beforehand. Their deeper levels aren't checked.", "On 16 measured polarisabilities (of hydrides, halides, three metallocenes and OsO4), ωB97M-V is off by a mean of 0.31 Å³ (3.6%), which passes the limit of 6% that was set beforehand, as do its trends. It had no case like this one, so this counts as unchecked."], "doubts": ["Some of these results are doubtful; see the notes after them."], "vertical_ionisation_energy_eV": {"ωB97M-V": 7.96, "PBE0-D3(BJ)": 7.77, "r²SCAN-D4": 7.46, "B2GP-PLYP-D3(BJ)": 7.44, "CCSD(T)": 7.58}, "Hartree–Fock_orbitals_[binding_eV,kinetic_eV,electrons]": [[10.1, 41.3, 1], [10.4, 41.7, 1], [12.0, 63.2, 1, "moved to the ionisation energy"], [12.3, 23.4, 2], [12.5, 28.2, 1], [12.6, 22.6, 4], [12.6, 35.0, 1], [13.4, 28.3, 2], [13.6, 39.8, 2], [14.0, 25.4, 1], [14.6, 33.6, 2], [14.8, 56.4, 1], [15.3, 27.7, 2], [16.8, 34.2, 2], [17.4, 26.4, 2], [17.8, 30.8, 2], [23.0, 41.2, 2], [26.4, 37.0, 2], [28.8, 15.7, 4], [32.6, 47.7, 2], [49.5, 66.3, 1], [51.0, 65.0, 2], [52.5, 65.6, 2], [53.4, 65.8, 1], [80.9, 37.2, 1], [82.9, 37.3, 1], [306.5, 435.9, 4], [423.3, 601.9, 2]], "BEB_cross_section_Å²": {"8 eV": 0.00265, "10 eV": 0.146, "12 eV": 0.47, "15 eV": 2.1, "20 eV": 5.9, "30 eV": 11.2, "50 eV": 15.7, "70 eV": 16.7, "100 eV": 16.3, "200 eV": 13.0, "500 eV": 7.68, "1000 eV": 4.66}, "its_peak": {"eV": 75, "Å²": 16.7}, "BEB_rate_coefficient_for_Maxwellian_electrons_m³_per_s": {"kT = 2 eV": {"value": 3.8e-16, "with_the_methods'_highest_and_lowest_ionisation_energies": [3.8e-16, 4.4e-16]}, "kT = 3 eV": {"value": 3.1e-15, "with_the_methods'_highest_and_lowest_ionisation_energies": [3.1e-15, 3.3e-15]}, "kT = 5 eV": {"value": 2.1e-14, "with_the_methods'_highest_and_lowest_ionisation_energies": [2.1e-14, 2.2e-14]}, "kT = 10 eV": {"value": 1.1e-13, "with_the_methods'_highest_and_lowest_ionisation_energies": [1.1e-13, 1.1e-13]}}, "on_G₀W₀'s_levels": {"G₀W₀_levels_[binding_eV,kinetic_eV,electrons,make-up]": [[8.3, 87.2, 1, "76% Ti 3d"], [9.6, 45.6, 2, "60% N 2p"], [11.6, 23.6, 3, "96% Cl 3p"], [11.6, 30.4, 2, "71% Cl 3p"], [11.8, 23.8, 3, "91% Cl 3p"], [12.4, 30.7, 2, "86% Cl 3p"], [12.5, 42.1, 2, "28% N 2p, 22% Cl 3p"], [12.8, 27.5, 1, "84% Cl 3p"], [12.9, 32.9, 1, "78% Cl 3p"], [13.9, 33.7, 2, "53% C 2p, 32% H 1s"], [14.6, 28.3, 2, "59% C 2p, 38% H 1s"], [15.8, 35.8, 2, "46% C 2p, 29% N 2p"], [16.2, 27.0, 2, "51% C 2p, 25% H 1s"], [16.5, 30.6, 2, "47% C 2p, 22% H 1s"], [20.6, 42.4, 2, "31% H 1s, 23% C 2s"], [23.6, 38.3, 2, "48% C 2s, 31% H 1s"], [24.0, 15.9, 4, "91% Cl 3s"], [28.0, 48.4, 2, "43% N 2s, 26% C 2s"], [44.0, 65.0, 2, "99% Ti 3p", "DFT's"], [45.1, 64.8, 4, "98% Ti 3p", "DFT's"], [69.9, 36.8, 2, "98% Ti 3s", "DFT's"], [280.7, 435.5, 4, "99% C 1s", "DFT's"], [392.6, 601.4, 2, "100% N 1s", "DFT's"]], "BEB_cross_section_Å²": {"10 eV": 0.137, "12 eV": 0.62, "15 eV": 2.97, "20 eV": 7.3, "30 eV": 13.2, "50 eV": 17.9, "70 eV": 18.9, "100 eV": 18.3, "200 eV": 14.5, "500 eV": 8.46, "1000 eV": 5.12}, "its_peak": {"eV": 72, "Å²": 18.9}, "BEB_rate_coefficient_for_Maxwellian_electrons_m³_per_s": {"kT = 2 eV": 4.8e-16, "kT = 3 eV": 3.9e-15, "kT = 5 eV": 2.6e-14, "kT = 10 eV": 1.3e-13}, "agreement": "Its first level, at 8.25 eV, is 4% above ωB97M-V's vertical ionisation energy. Its peak is 13% above that on Hartree–Fock's levels, and its rate at kT = 3 eV is 28% above theirs."}, "in_ωB97M-V": {"dipole_moment_D": 3.72, "mean_polarisability_Å³": 14.9}, "atoms_in_ωB97X-D3(BJ)_Å": "Ti 0.000 0.000 0.000; Cl -1.313 -1.709 0.581; Cl -0.724 2.074 -0.398; C 2.785 0.705 -0.507; N 1.819 -0.324 -0.155; C 2.419 -1.631 0.068; H 3.316 0.439 -1.429; H 2.285 1.663 -0.664; H 3.525 0.831 0.293; H 2.938 -1.977 -0.834; H 1.653 -2.365 0.326; H 3.146 -1.589 0.888", "notes_on_the_results": {"doubts": ["ωB97M-V is 0.38 eV from CCSD(T) for the vertical ionisation energy, so the main value is unsure.", "CCSD(T) is unsure, since its triples move it by 0.65 eV for the vertical ionisation energy."]}, "run_times": ["ωB97X-D3(BJ) relaxations of a neutral species, with its vibrations, and its single points in four functionals and with spin–orbit coupling, and its ions at that structure, its Hartree–Fock orbitals and its dipole in small fields, in PySCF (12 atoms): 1,439 s on 8 vCPUs (AMD EPYC).", "ωB97X-D3(BJ) single points of a neutral and its cation, with the neutral's Hartree–Fock orbitals and G0W0 levels, in PySCF (12 atoms): 332 s on 4 vCPUs (Intel Xeon)."]}